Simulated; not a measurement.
{"formula": "LiTa3O8", "space_group": "C2/c", "property": "Seebeck coefficient against doping and temperature", "of": {"carriers": "electrons"}, "method": {"name": "Boltzmann equation at a constant relaxation time, on r²SCAN's bands with spin–orbit coupling", "program": "The DFT code and BoltzTraP2 26.3.1"}, "notes": ["BoltzTraP2 interpolated the bands from 165 k-points that symmetry leaves distinct, and misses further points near the edges by about 2 meV.", "Each mass is that of one parabolic band with as many electrons and the same conductivity or Seebeck coefficient.", "The values without an axis are for grains of all orientations side by side. In so low a symmetry the axes are the conductivity's principal ones, which are found anew at each doping and temperature.", "While one sign of carrier conducts, the coefficient depends on how the relaxation time changes with energy, and not on its length. The second set of values has scattering in proportion to the density of states, which in doped crystals missed measurements by more, nearly always falling short, and sometimes had the wrong sign.", "The highest power factor is sought among the dopings of 10¹⁷ to 10²¹ per cm³ that give the coefficient the carriers' own sign, and leave the Fermi level within 0.5 eV of the gap.", "Doping only moves the Fermi level in the static crystal's bands, which is crude at 10²¹ per cm³. Phonon drag and polarons are left out, and whether the crystal can be so doped or so heated isn't calculated.", "The remaining notes are on the crystal's structure and ground state.", "In a wide-gap oxide of Ti, V, Nb, Ta, Mo or W, the gap in r²SCAN is typically 0 to 15% below the measured edge of absorption, by our tests."], "caution": "Some of these results are doubtful; see the notes after them.", "values": {"net_doping_per_cm3": [1e+18, 1e+19, 1e+20, 1e+21], "seebeck_coefficient_microvolt_per_K": {"300 K": [-603, -406, -214, -62], "600 K": [-685, -487, -291, -109], "900 K": [-728, -530, -332, -142]}, "seebeck_coefficient_with_scattering_by_density_of_states_microvolt_per_K": {"300 K": [-550, -354, -168, -29], "600 K": [-634, -436, -241, -62], "900 K": [-679, -480, -283, -93]}, "seebeck_coefficient_by_axis_microvolt_per_K": {"best conducting": {"300 K": [-604, -406, -215, -64], "600 K": [-686, -488, -292, -109], "900 K": [-728, -529, -332, -140]}, "second": {"300 K": [-603, -405, -214, -66], "600 K": [-688, -490, -293, -112], "900 K": [-730, -532, -334, -142]}, "third": {"300 K": [-602, -405, -213, -50], "600 K": [-680, -482, -286, -107], "900 K": [-728, -530, -332, -146]}}, "conductivity_over_relaxation_time_1e18_per_ohm_m_s": {"300 K": [0.02, 0.2, 1.9, 17], "600 K": [0.017, 0.17, 1.7, 14], "900 K": [0.014, 0.14, 1.4, 12]}, "conductivity_over_relaxation_time_by_axis_1e18_per_ohm_m_s": {"best conducting": {"300 K": [0.03, 0.3, 3.0, 26], "600 K": [0.027, 0.27, 2.7, 23], "900 K": [0.022, 0.22, 2.1, 18]}, "second": {"300 K": [0.016, 0.16, 1.6, 14], "600 K": [0.014, 0.14, 1.4, 12], "900 K": [0.012, 0.12, 1.2, 9.9]}, "third": {"300 K": [0.013, 0.13, 1.2, 9.9], "600 K": [0.011, 0.11, 1.1, 8.5], "900 K": [0.0086, 0.086, 0.84, 7.1]}}, "fermi_level_above_the_conduction_band_bottom_eV": {"300 K": [-0.12, -0.06, 0.01, 0.14], "600 K": [-0.29, -0.17, -0.05, 0.12], "900 K": [-0.49, -0.31, -0.13, 0.08]}, "conductivity_mass_in_electron_masses": {"300 K": [1.4, 1.4, 1.4, 1.7], "600 K": [1.6, 1.6, 1.7, 2.0], "900 K": [2.0, 2.0, 2.0, 2.4]}, "seebeck_mass_in_electron_masses": {"300 K": [2.3, 2.3, 2.3, 2.1], "600 K": [2.2, 2.2, 2.2, 2.0], "900 K": [2.1, 2.1, 2.0, 1.9]}, "highest_power_factor_over_relaxation_time_1e10_W_per_m_K2_s": {"300 K": 10, "600 K": 20, "900 K": 25}, "doping_at_that_power_factor_per_cm3": {"300 K": 3e+20, "600 K": 4e+20, "900 K": 6e+20}, "seebeck_coefficient_at_that_power_factor_microvolt_per_K": {"300 K": -146, "600 K": -169, "900 K": -182}, "gap_of_these_bands_eV": 3.9}, "structure": {"cell": {"a": 9.429, "b": 11.566, "c": 5.045, "beta": 90.94}, "sites": [["Li", "4e", 0, 0.1572, 0.25], ["Ta", "4e", 0, 0.6692, 0.25], ["Ta", "8f", 0.2406, 0.0868, 0.7463], ["O", "8f", 0.1166, 0.3219, 0.0754], ["O", "8f", 0.1167, 0.1969, 0.6048], ["O", "8f", 0.1325, 0.4365, 0.5817], ["O", "8f", 0.1461, 0.0491, 0.064]], "relaxed_in": "r²SCAN", "starting_structure": "a measured one from the Crystallography Open Database"}, "ground_state": {"method": "r²SCAN", "program": "dft", "energy_above_hull_meV_per_atom": 0, "magnetic_order": "none"}, "notes_on_the_results": {"notes": ["The bands have a gap of 3.90 eV, against a gap of 3.93 eV without spin–orbit coupling.", "Within 0.3 eV of their bottom, the conduction bands have minima at a point near k = (0.06, 0.02, −0.29) (2 valleys) and at Γ (one valley, 0.22 eV higher). Here k is in the reciprocal axes of the conventional cell. Valleys with a barrier of under 15 meV between them count as one.", "The remaining notes are on the crystal's structure and ground state.", "The crystal's relaxation moved far from the starting structure."], "on_the_method": {"known_error": "In our only tests with gaps over 1 eV in r²SCAN, on three oxides and TiCoSb, whose gaps reach 2.2 eV, it fell short of all 14 measured coefficients, typically by a third."}}, "run_times": {"this_property": ["r²SCAN+SOC single point with band energies, 3 runs (24 atoms, 36 k-points): from 16 s (bands at 12 k-points) to 57 s (bands at 141 k-points) on 16 vCPUs (AMD EPYC), summing to 1.7 min.", "BoltzTraP2, band interpolation and Boltzmann transport (24 atoms, 21 bands, 165 irreducible k-points): 7 s on 4 vCPUs (Intel Xeon).", "BoltzTraP2, band interpolation and search for valleys (24 atoms, 21 bands, 165 irreducible k-points): 3 s on 4 vCPUs (Intel Xeon).", "Together these used 28 vCPU-minutes."]}}